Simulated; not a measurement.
{"formula": "CsNa2BN2", "space_group": "I4/mmm", "property": "refractive index and optical absorption", "method": {"name": "r²SCAN by independent particles, moved to HSE06's gap, without excitons, local fields, phonons or spin–orbit coupling", "program": "dft", "known_error": "In our tests on 54 crystals with direct gaps over 1.2 eV, it missed the refractive index measured below the gap by 3% on average, while Abbe numbers were about a quarter too high, and absorption near the edge was often only half the measured."}, "notes": ["Local fields, which are strong in a molecule or a molecular ion, would lower the index most along its bonds, and can halve the birefringence.", "The onsets share the error of HSE06's gap. In our tests on 150 semiconductors to which it gave 1 to 4 eV, HSE06 missed the measured gap by 0.3 eV on average, and was up to about 1 eV too narrow in ionic ones.", "Coordinates of k are in the reciprocal axes of the conventional cell.", "The remaining notes are on the crystal's structure and ground state.", "The gap in r²SCAN is typically 20 to 30% too narrow, by our tests."], "values": {"refractive_index_at_long_wavelengths": 1.87, "electronic_permittivity": 3.49, "refractive_index_at_589_nm": 1.92, "refractive_index_at_589_nm_by_polarisation": {"across c": 1.86, "along c": 2.02}, "birefringence_at_long_wavelengths": 0.144, "birefringence_at_589_nm": 0.155, "abbe_number": 26, "onset_of_direct_absorption_at_1_per_μm_eV": 4.84, "onset_above_band_gap_eV": 1.27, "onset_of_direct_absorption_at_10_per_μm_eV": 5.15, "direct_absorption_at_589_nm_per_μm": 0, "efficiency_of_an_ideal_solar_cell_0.5_μm_thick_by_direct_absorption_percent": 0.0}, "structure": {"cell": {"a": 4.502, "c": 9.83}, "sites": [["Cs", "2a", 0, 0, 0], ["Na", "4d", 0, 0.5, 0.25], ["B", "2b", 0, 0, 0.5], ["N", "4e", 0, 0, 0.3629]], "relaxed_in": "r²SCAN", "starting_structure": "a calculated one, made by putting other elements into a structure from the Materials Project or the Crystallography Open Database and relaxing it with the learned potential PET-OMat"}, "ground_state": {"method": "r²SCAN", "program": "dft", "energy_above_hull_meV_per_atom": 0, "magnetic_order": "none"}, "notes_on_the_results": {"notes": ["Every transition is moved up by 0.68 eV, which makes the least direct gap 3.74 eV, as in HSE06. The band gap in HSE06 is 3.57 eV, and without phonons nothing is absorbed between the two.", "The transition across r²SCAN's least direct gap, at the zone-boundary point k = (0, 0, 1), is forbidden or nearly so: its Kane energy 2|p|²/m is under 0.01 eV. The first transition at that point whose mean Kane energy is 1 eV or more lies 2.19 eV higher.", "Direct absorption that is under 1 per μm, but can still matter in a thick piece, begins at the least direct gap of 3.74 eV.", "Some polarisation reaches 1 per μm at 4.83 eV, and at 5.04 eV all of them do, a spread of 0.21 eV. By axis, it is first reached at 5.04 eV across c and 4.83 eV along c.", "Up to 11 eV, the mean ε₂, smoothed by 0.1 eV, has peaks of 4.0 at 6.1 eV, 6.1 at 7.0 eV and 3.6 at 9.0 eV."]}, "run_times": {"this_property": ["HSE06 single point with band energies (6 atoms, 75 k-points, bands at 4 k-points): 7 s on 16 vCPUs (Intel Xeon).", "r²SCAN single point with independent-particle optics (6 atoms, 144 k-points, 36-point k-mesh for the optics, 41 bands, k·p interpolation between the k-points): 18 s on 4 vCPUs (Intel Xeon).", "r²SCAN single point with independent-particle optics (6 atoms, 144 k-points, 1 k-point for the optics, 11 empty bands): 6 s on 4 vCPUs (Intel Xeon).", "Together these used 3.5 vCPU-minutes."]}}